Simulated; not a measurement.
{"property": "core-level binding energies and their shifts (XPS)", "surface": "bare monoclinic HfO₂(-111)", "species": "CHF3 (trifluoromethane), adsorbed whole. 1 of its F is bonded to 1 Hf of the surface.", "structure_from": "r²SCAN+rVV10 in our DFT code relaxed it, after a search with a learned potential. It's the lowest structure found in which the adsorbate stays whole, and its reactions, which may lead lower, weren't searched for. In that functional it lies at -0.76 eV from the clean slab and the free adsorbate.", "series": ["Core levels after adsorption of the fluoromethanes on bare monoclinic HfO₂(-111), changing the number of F", "Core levels after adsorption of compounds of C on bare monoclinic HfO₂(-111), changing the ligands", "Core levels after adsorption of CHF3 on bare oxides, changing the oxide", "Core levels after adsorption of CHF3 on monoclinic HfO₂(-111), changing how the surface is ended"], "slab": "The slab was cut from the bulk crystal, with 3 trilayers, of which the lowest is held. Its back is bare and relaxed. Here its cell has 72 O, 36 Hf, C, H and 3 F in all, on 1.31 nm², which makes 0.76 of the added species per nm².", "definition": "A binding energy is the energy that takes one electron out of that atom's core shell, with the other electrons relaxed and the nuclei held, as in the main line of an X-ray photoelectron spectrum (XPS). It counts from the clean face's vacuum level, with the substrate's own lines held where they are on the clean face, as spectra are aligned in practice. A measured spectrum counts from the sample's Fermi level, and so lies several eV lower, so it's the distances between the lines here, the substrate's included, that compare with one. A shift is this line less the other, so that a positive one is a higher binding energy. Its initial-state part is the change in the depth of the shell's Kohn–Sham level without a hole, and its final-state part is the rest, which is negative where the hole is better screened. Satellites, multiplets and vibrations are left out.", "method": "Plane-wave PAW DFT in VASP 6.6.1, in r²SCAN, HSE06 and PBEsol, all on that one structure, with a cutoff of 450 eV, real-space projectors, Gaussian smearing of 0.05 eV, the Γ point, and the Coulomb kernel cut off across the vacuum. The PAW files are O, Hf_sv_GW, C, H and F. Each energy is the difference of two self-consistent total energies, with and without the hole (ΔSCF). The hole is spherical and has no spin, and the rest of the core is frozen. The runs have no spin. The electron leaves the slab. Our own classical correction turns the thin slab, with a hole in every cell, into a thick solid with one hole. It treats the hole as a charge in a layered dielectric (after Komsa and Pasquarello, Phys. Rev. Lett. 110, 095505, 2013), whose permittivity is the slab's own answer to a field in r²SCAN. With a hole the bands' fillings are held, with few or no empty bands, so VASP's warnings of too few bands and of their order are expected. The energy is minimised until a step gains under 3 meV, or for at most 16 steps (twice, if those still gain over 30), in PBEsol from the ground state's orbitals, and then in each other functional from the last one's. That aims at the state which grows out of the ground state, though where the hole pulls an empty level down, electrons can drift into it. Charges are Bader's, from critic2, and count the hole's own. They're only a rough guide to a shift, since a hole makes its atom's basin swell, and the border between two atoms of one element moves easily. So a species' gain of Bader electrons overstates what the hole draws from the slab, most of all where its atom is bonded to the surface. A bond here is a distance within about 0.4 Å of the sum of two covalent radii.", "scale": "The calculation gives only differences, so each functional is made to match one measured line of each element, which no shift depends on: F 1s at 694.31 eV in HF gas (as given by Beach, 1985); C 1s at 290.84 eV in CH4 gas (as given by Wang and Chong, 2025); Hf 4f7/2 at 14.2 eV from the Fermi level in hafnium (as given by the X-Ray Data Booklet), with HSE06 made to match r²SCAN on HfCl4 gas instead; O 1s at 539.9 eV in H2O gas (as given by Ozaki et al., 2016). ", "known_errors": "Our lab check was on OH, water and small molecules on oxides, half of them on TiO₂. r²SCAN missed 14 measured shifts between two lines of one element in one sample by 0.30 eV on average, or 11% of their mean size (HSE06 by 0.31 eV and PBEsol by 0.29 eV), and by 1.1 at most, and had the right sign in 14 of the 14 of 0.2 eV or more. It missed 4 distances between lines of unlike elements by 0.34 eV on average, or 0.16% (HSE06 by 0.26 eV and PBEsol by 0.53 eV), and by 0.5 at most. That met our own marks. It had no case like this one, with such a species on this sort of substrate, so these values' errors may be larger. A transition metal's own line in a compound is less sure: r²SCAN missed 6 measured shifts of Ti, Cr, Fe and Co between gases by 0.45 eV on average, or 18% (HSE06 by 0.30 eV). The scale of Hf is set in a metallic crystal, and carries over to other materials less well. On such scales r²SCAN's binding energies of gases were off from measurements by -0.1 to +0.1 eV for Sn, -1.2 to -0.3 eV for Ti, -1.1 to -0.3 eV for Cr, +0.3 to +0.4 eV for Fe and +0.2 to +0.9 eV for Co (at most 0.3%), and no other element was tested. A distance between such a line and another element's has that error too, and shifts between like compounds should be surer. On the molecules by which we chose the PAW files, r²SCAN's shifts differed on average from those of all-electron PySCF, whose whole core relaxes, by 0.03 eV for F (3%; 8 molecules; 0.01 eV in the final-state part alone), 0.05 eV for C (1%; 10 molecules; 0.03 eV in the final-state part alone), 0.04 eV for Hf (2%; 3 molecules; 0.25 eV in the final-state part alone) and 0.03 eV for O (2%; 8 molecules; 0.05 eV in the final-state part alone). In tests on a few insulators and semiconductors, a line moved by 0.03 eV on average and 0.16 at most with the holes twice as far apart, at the same coverage (21 holes, in PBEsol); by 0.03 eV on average and 0.10 at most with a thicker slab (9 holes, in PBEsol); by 0.01 eV on average and 0.08 at most with a finer k-mesh (15 holes, in PBEsol); by 0.03 eV on average and 0.13 at most with a cutoff of 600 eV and exact projectors (9 holes, in r²SCAN). Between our thin slabs of one compound, the distance of the substrate's own lines from each other varies by up to about 0.4 eV (0.7 in SrTiO₃). No shift of a surface species from a free molecule was checked against measurements, and such a one also has the error of the face's vacuum level. The lines are for this coverage, and include the field of the species in the other cells. In three PBEsol tests outside metals, a quarter of the coverage moved a line by 0.14 to 0.37 eV, or 14 to 27% of the species' change to the vacuum level. A line also depends on its structure: bonds 0.02 Å shorter moved one molecule's Hf 4f by 0.22 eV.", "substrate": {"about": "Its own lines are of a hole on one atom near the clean slab's middle, which is only 4 Å under its outermost atoms, moved by their initial-state shifts to the mean of that element's atoms there.", "binding_energy_eV": {"Hf 4f7/2": {"r²SCAN": 21.57, "HSE06": 21.54, "PBEsol": 21.24}, "O 1s": {"r²SCAN": 535.48, "HSE06": 535.48, "PBEsol": 535.65}}, "standard_deviation_of_those_atoms'_levels_in_r²SCAN_eV": {"Hf": 0.1, "O": 0.33}, "electronic_permittivity_in_the_slab's_middle_in_r²SCAN": 4.5, "change_of_the_vacuum_level_from_the_clean_face's_in_r²SCAN_eV": -0.09}, "lines": [{"line": "F 1s", "atom": "F1", "which_is": "F in CHF3, bonded to C, and to Hf of the surface", "atoms_like_it_with_itself": 1, "bond_lengths_ang": {"C": [1.38], "surface Hf": [2.49]}, "height_over_the_clean_face's_outermost_heavy_atom_ang": 1.3, "binding_energy_eV": {"r²SCAN": 693.83, "HSE06": 693.83, "PBEsol": 693.73}, "shifts": [{"from": "free CHF3's F bonded to C", "eV": {"r²SCAN": -0.72, "HSE06": -0.74, "PBEsol": -0.82}, "initial-state_part_in_r²SCAN_eV": 1.11, "final-state_part_in_r²SCAN_eV": -1.83}], "in_r²SCAN": {"bader_charge_without_and_with_the_hole_e": [-0.68, 0.04], "species'_gain_of_bader_electrons_with_the_hole": 0.1, "correction_for_the_hole's_images_already_included_eV": 2.58}}, {"line": "C 1s", "atom": "C2", "which_is": "C in CHF3, bonded to H and 3 F", "atoms_like_it_with_itself": 1, "bond_lengths_ang": {"H": [1.1], "F": [1.32, 1.36, 1.38]}, "height_over_the_clean_face's_outermost_heavy_atom_ang": 1.7, "doubt": "Its energy was slow to settle, probably as electrons drifted into a level that the hole pulls down. So every functional's value may include some or all of that transfer, and a measured line may be split, or lie higher. ", "binding_energy_eV": {"r²SCAN": 297.96, "HSE06": 298.18, "PBEsol": 297.65}, "shifts": [{"from": "free CHF3's C bonded to H and 3 F", "eV": {"r²SCAN": -1.12, "HSE06": -1.07, "PBEsol": -1.2}, "initial-state_part_in_r²SCAN_eV": 0.52, "final-state_part_in_r²SCAN_eV": -1.64}], "in_r²SCAN": {"bader_charge_without_and_with_the_hole_e": [1.72, 0.85], "species'_gain_of_bader_electrons_with_the_hole": 0.16, "correction_for_the_hole's_images_already_included_eV": 2.62}}, {"line": "F 1s", "atom": "F3", "which_is": "F in CHF3, bonded to C", "atoms_like_it_with_itself": 2, "bond_lengths_ang": {"C": [1.32]}, "height_over_the_clean_face's_outermost_heavy_atom_ang": 3.0, "binding_energy_eV": {"r²SCAN": 694.19, "HSE06": 694.2, "PBEsol": 694.11}, "shifts": [{"from": "free CHF3's F bonded to C", "eV": {"r²SCAN": -0.37, "HSE06": -0.37, "PBEsol": -0.44}, "initial-state_part_in_r²SCAN_eV": 0.81, "final-state_part_in_r²SCAN_eV": -1.18}], "in_r²SCAN": {"bader_charge_without_and_with_the_hole_e": [-0.67, 0.08], "species'_gain_of_bader_electrons_with_the_hole": 0.1, "range_of_the_like_atoms'_initial-state_shifts_from_this_one_eV": [0.0, 0.19], "correction_for_the_hole's_images_already_included_eV": 2.81}}, {"line": "Hf 4f7/2", "atom": "Hf4", "which_is": "surface Hf bonded to 6 O, and to F of the species", "atoms_like_it_with_itself": 1, "bond_lengths_ang": {"O": [2.02, 2.08, 2.1, 2.15, 2.22, 2.24], "species F": [2.49]}, "height_over_the_clean_face's_outermost_heavy_atom_ang": -1.1, "binding_energy_eV": {"r²SCAN": 21.86, "HSE06": 21.87, "PBEsol": 21.53}, "shifts": [{"from": "the substrate's own line", "eV": {"r²SCAN": 0.3, "HSE06": 0.33, "PBEsol": 0.29}, "initial-state_part_in_r²SCAN_eV": 0.2, "final-state_part_in_r²SCAN_eV": 0.1}], "in_r²SCAN": {"bader_charge_without_and_with_the_hole_e": [2.64, 2.78], "correction_for_the_hole's_images_already_included_eV": 2.17}}], "agreement_of_the_functionals": {"shifts_whose_sign_they_agree_on": 4, "shifts_whose_sign_they_disagree_on": 0, "their_mean_span": "0.09 eV, or 14% of the shifts' mean size"}, "clean_face's_top_atoms'_binding_energies_in_r²SCAN_eV": ["Hf bonded to 6 O, 1.4 Å deep: 21.67", "Hf bonded to 7 O, 1.4 Å deep: 21.33"], "structure": {"about": "In Å, with z along the outward normal. The atoms with lines are numbered, and the rest of the species and the slab's nearest atoms follow.", "cell_ang": [[11.87, 0.0, 0.0], [-4.945, 11.033, 0.0], [0.0, 0.0, 22.0]], "atoms": ["F1 0.00 0.00 0.00", "C2 1.21 0.50 0.43", "F3 1.20 0.46 1.74", "Hf4 -0.69 0.03 -2.39", "H 1.37 1.50 0.00", "F 2.16 -0.38 0.00", "O 1.44 3.05 -1.26", "O -0.65 -0.31 -4.38", "O -1.89 -1.53 -1.70", "O 1.32 0.62 -2.48", "O 0.54 -1.72 -2.25", "O -2.72 0.49 -3.18", "O -1.28 2.11 -1.80", "Hf 2.46 -1.18 -2.68", "Hf 2.54 2.27 -2.73", "O 4.35 -1.60 -1.82", "Hf -2.38 0.56 -5.28", "Hf -3.74 -1.41 -2.68", "Hf -0.73 -3.39 -2.16", "Hf -3.14 2.50 -2.69", "O 4.38 2.17 -1.70", "Hf -0.07 3.97 -2.17"]}, "run_times": ["the ground state of a slab in VASP, in PBEsol and then r²SCAN and then HSE06, with its answer to a field (113 atoms): 3,274 s on 16 vCPUs (AMD EPYC).", "a core hole of a slab in VASP, in PBEsol and then r²SCAN and then HSE06, 4 runs (113 atoms): 1,574 to 2,705 s each on 16 vCPUs (AMD EPYC, Intel Xeon)."]}